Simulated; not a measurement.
{"formula": "LaPdAuSn2", "space_group": "P2_1/m", "property": "Mössbauer parameters", "of": {"nucleus": "119Sn"}, "method": {"name": "r²SCAN", "program": "dft", "known_error": "In our tests its isomer shifts missed 27 measured ones by 0.12 mm/s on average, and its splittings were typically a quarter off, and too large for tin(II)."}, "notes": ["The parameters are for atoms at rest. Velocities are for the γ ray of 23.87 keV. The splitting has the sign of eQVzz, for the excited level's tabulated quadrupole moment Q of −132 mb (Stone, IAEA, INDC(NDS)-0833, 2021). A site's number counts its element's sites in the structure's order.", "The isomer shift is against CaSnO₃ or SnO₂, from the density at the nucleus by a straight line that is fitted to the measured shifts of 27 sites. How well it ranks similar crystals hasn't been tested.", "Spin–orbit coupling is left out, which can move the gradients at and beside Au and Sn. In our tests it moved some heavy elements' by next to nothing, and Bi's in Bi₂Se₃ by over half."], "values": {"sites": {"Sn1": {"isomer_shift_mm_per_s": 1.66, "quadrupole_splitting_mm_per_s": -0.51, "Vzz_1e21_V_per_m2": 6.16, "asymmetry": 0.09, "Vzz_axis": "towards a neighbouring Au"}, "Sn2": {"isomer_shift_mm_per_s": 2.1, "quadrupole_splitting_mm_per_s": 1.01, "Vzz_1e21_V_per_m2": -12.2, "asymmetry": 0.14, "Vzz_axis": "at 45° to its shortest bond (to Au)"}}, "mean_isomer_shift_mm_per_s": 1.88}, "structure": {"cell": {"a": 4.645, "b": 4.607, "c": 11.096, "beta": 91.4}, "sites": [["La", "2e", 0.2416, 0.25, 0.2334], ["Pd", "2e", 0.7878, 0.25, 0.0005], ["Au", "2e", 0.2302, 0.25, 0.6432], ["Sn", "2e", 0.2785, 0.25, 0.8834], ["Sn", "2e", 0.7347, 0.25, 0.5001]], "relaxed_in": "r²SCAN", "starting_structure": "a calculated one from the Open Quantum Materials Database"}, "ground_state": {"method": "r²SCAN", "program": "dft", "energy_above_hull_meV_per_atom": 34, "magnetic_order": "none"}, "notes_on_the_results": {"notes": ["By Löwdin's projections, Sn1's valence shell holds 1.39 s and 2.99 p electrons, of which the p orbital along the axis of Vzz holds 0.96 electrons, and the two across it 1.01 each on average; Sn2's valence shell holds 1.54 s and 2.86 p electrons, of which the p orbital along the axis of Vzz holds 1.10 electrons, and the two across it 0.88 each on average. These counts move charge from anions to cations, so they compare only between sites with like neighbours, and to about 0.03 electron. In our tests such counts followed large changes of a gradient, but not always those of about 10%. In a few test crystals an s electron was worth about +3.6 mm/s of shift, and a p electron −0.4.", "The remaining notes are on the crystal's structure and ground state.", "The crystal lies 34 meV per atom above another structure of this formula, one from OQMD in space group P2_1/m too but with its atoms arranged differently."]}, "run_times": {"this_property": ["r²SCAN single point with electric field gradients, 2 runs (10 atoms): 38 s (784 k-points) and 68 s (1,620 k-points) on 16 vCPUs (Intel Xeon).", "r²SCAN single point (10 atoms, 384 k-points): 25 s on 16 vCPUs (Intel Xeon).", "Together these used 35 vCPU-minutes."]}}